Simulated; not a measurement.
{"formula": "Fe2C", "space_group": "Pnnm", "property": "orbital make-up of the electronic states", "method": {"name": "r²SCAN, with Löwdin's projections of the states", "program": "our DFT code", "known_error": "In our tests on 61 crystals, our DFT code and VASP agreed within 0.05 eV on a centre and 1 point on a share nine times in ten, but another choice of orbitals often changes a share by 10 to 60% of itself, and typically moves a centre by 0.1 eV, or by 0.3 for an early metal's d and 0.7 for a metal's p."}, "notes": ["Our DFT code projects the states on free atoms' orbitals, made orthogonal by Löwdin's method, and our own script averages over energy, so counts and shares are approximate.", "A shell's centre is the mean energy of the middle 80% of its filled states, over all its element's atoms, and its marks are the means around their 10% and 90% points. Its count includes its share of the bonds, so a formally empty shell has one too.", "Energies are from the Fermi level, and states are counted down to −12 eV, or −17 for C 2p. A shell may have gaps between its marks, so its centre is a mean and needn't be a level. Weight in a distant band can pull a mark far out, and the centre too.", "Densities of states are of both spins, and are converged to about 5%, except beside narrow peaks and in dips. Those at the Fermi level are averaged over about 0.1 eV, so beside a steep edge they take in its tail.", "The rest of the states lies in shells that aren't named, such as most elements' outer s, or in no orbital, as between the atoms. Most metals' empty p shells aren't projected on, so their neighbours' counts and shares take in part of that weight.", "The remaining notes are on the crystal's structure and ground state.", "r²SCAN puts the magnetic metals Cr, Fe and Co too low in energy beside many of their compounds, so one that has been made can seem unstable, most of all where that element is among its competing phases.", "r²SCAN can give a metal moments that are too large, or that the real one lacks, and can choose the wrong order."], "caution": "The crystal's structure or ground state is in some doubt; see the notes after the results.", "structure": {"cell": {"a": 4.215, "b": 4.815, "c": 2.798}, "sites": [["Fe", "4g", 0.2492, 0.3419, 0], ["C", "2a", 0, 0, 0]], "relaxed_in": "r²SCAN", "starting_structure": "a calculated one from the Materials Project"}, "values": {"filled_shells": {"Fe 3d": {"electrons_per_atom": 6.6, "centre_eV": -3.1, "lower_mark_eV": -6.0, "upper_mark_eV": -1.0}, "C 2p": {"electrons_per_atom": 3.4, "centre_eV": -6.03, "lower_mark_eV": -7.6, "upper_mark_eV": -3.4}}, "states_at_the_fermi_level_per_eV_per_atom": 0.53, "mean_states_per_eV_per_atom_in_ranges_from_the_fermi_level": {"−1.5 to 0 eV": 0.5, "−0.3 to 0 eV": 0.44, "0 to 0.3 eV": 0.63, "0 to 1.5 eV": 0.94}, "shares_at_the_fermi_level_percent": {"Fe 3d": 90, "C 2p": 5, "the rest": 4}, "states_at_the_fermi_level_per_eV_per_atom_of_its_element": {"Fe 3d": 0.71, "C 2p": 0.084}}, "ground_state": {"method": "r²SCAN", "program": "our DFT code", "energy_above_hull_meV_per_atom": 199, "magnetic_order": "ferromagnetic", "kind_of_order_is_decided_in_this_method": false}, "notes_on_the_results": {"notes": ["Within 1.5 eV of the Fermi level the density of states, per eV and atom and averaged over about 0.1 eV, is highest (1.15) at +1.05 eV. Within 1.5 eV of the Fermi level it is lowest (0.40) at −1.05 eV.", "The remaining notes are on the crystal's structure and ground state.", "The magnetic order is undecided, since the lowest states are too close to rank with confidence."]}, "run_times": {"this_property": ["Our DFT code, r²SCAN single point with density of states (6 atoms, 936 k-points, 5,152-point k-mesh for the density of states, spin-polarised): 32 s on 16 vCPUs (AMD EPYC)."]}}